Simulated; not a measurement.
{"formula": "La4PNSe2", "space_group": "P2/m", "property": "plasma frequency and Fermi velocity", "method": {"name": "r²SCAN+rVV10", "program": "The DFT code and BoltzTraP2 26.3.1", "known_error": "In our tests on 28 metals, its plasma frequencies missed the measured ones by 13% in the median and were mostly too high, most of all in the magnets Fe and FeSn, at 1.7 and 2.6 times the measured."}, "notes": ["BoltzTraP2 interpolated the bands from 732 irreducible k-points. The sums over the Fermi surface are at 300 K, without spin–orbit coupling. The plasma frequency is Drude's, unscreened. All electrons are taken to have one mean free path λ, which isn't calculated. Correlations that make electrons heavier are left out."], "structure": {"cell": {"a": 7.119, "b": 4.102, "c": 7.36, "beta": 108.72}, "sites": [["La", "2m", 0.2798, 0, 0.7885], ["La", "2n", 0.2598, 0.5, 0.2219], ["P", "1a", 0, 0, 0], ["N", "1e", 0.5, 0.5, 0], ["Se", "1f", 0, 0.5, 0.5], ["Se", "1g", 0.5, 0, 0.5]], "relaxed_in": "r²SCAN+rVV10", "starting_structure": "a calculated one from the Alexandria database"}, "values": {"plasma_frequency_eV": 3.05, "rms_fermi_velocity_1e5_m_per_s": 4.85, "resistivity_times_mean_free_path_1e-16_ohm_m2": 27.5, "lowest_plasma_frequency_eV": 2.63, "highest_plasma_frequency_eV": 3.41, "resistivity_times_mean_free_path_along_best_axis_1e-16_ohm_m2": 22.6, "resistivity_times_mean_free_path_along_worst_axis_1e-16_ohm_m2": 34.2}, "ground_state": {"method": "r²SCAN+rVV10", "program": "dft", "energy_above_hull_meV_per_atom": 67, "magnetic_order": "none"}, "notes_on_the_results": {"notes": ["The plasma frequency is 3.41 eV at 7° from a, 3.06 along b and 2.63 at 7° from the normal to the ab plane, with a root mean square of 3.05. On their own k-mesh, these sums have 0.38 states per eV and atom at the Fermi level.", "The resistivity times λ is 22.6 × 10⁻¹⁶ Ω m² at 8° from the normal to the bc plane, 28.0 along b and 34.2 at 8° from c, with a harmonic mean of 27.5."]}, "run_times": {"this_property": ["r²SCAN+rVV10 single point with band energies, 5 runs (8 atoms, 240 k-points): from 10 s (bands at 113 k-points) to 22 s (bands at 732 k-points) on 16 vCPUs (AMD EPYC), summing to 81 s.", "BoltzTraP2, band interpolation and Boltzmann transport, 3 runs (8 atoms, 3 bands): from 3 s (113 irreducible k-points) to 5 s (732 irreducible k-points) on 4 vCPUs (AMD EPYC), summing to 11 s.", "Together these used 22 vCPU-minutes."]}}